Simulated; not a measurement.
{"film": "Co", "face": "Co(0001)", "precursor": "Co(acac)2", "co_reactants": ["(CH3)3CNH2"], "abbreviations": {"Hacac": "acetylacetone (enol), C5H8O2", "acac": "acetylacetonate, C5H7O2"}, "about": "A calculated cycle of thermal atomic layer deposition (ALD), in growth on one face of the film itself, so it says nothing of nucleation on another material. Its values are calculated, and use a measurement only where they say so. The precursor and the process may never have been tried, and volatility wasn't calculated. * marks an adsorbed species, (g) a gas and (s) a solid. Formulas show which atoms are joined, and no multiple bonds.", "caveat": "In rev-vdW-DF2's tests of this slab with Cl, CO and an adatom, a finer k-mesh than the energies' moved an energy of adsorption by up to 0.02 eV (1.2%), a wider cell (where the site was the same) by 0.01 eV (0.7%), and more held layers by 0.02 eV (0.9%), where the percentages are of those energies' mean size. r²SCAN+rVV10 makes the clean slab a stronger magnet than rev-vdW-DF2 does (1.80 μB an atom against 1.67), and can stand apart on it: counted from CH₄ and H₂, it puts a C atom 0.67 eV higher, against at most 0.13 on the pure metals without spin.", "series": ["Thermal ALD on Co(0001) with (CH3)3CNH2, in which the metal's precursor changes", "Thermal ALD on Co(0001) from Co(acac)2, in which the co-reactant changes", "Thermal ALD from Co(acac)2 and (CH3)3CNH2, in which the film or its face changes"], "conditions": "Co(acac)2 at 10 Pa for 2 s, then (CH3)3CNH2 at 100 Pa for 10 s, each followed by 5 s in vacuum.", "method": {"slab": "The slab was cut from the crystal at rev-vdW-DF2's lattice (a = 2.478, c = 4.003 Å), and is 6.0 Å thick, with its lowest 50% of atoms held. It's a magnet in rev-vdW-DF2, with up to 1.7 μB on an atom, and the learned potentials that proposed its structures take no spin.", "dft": "Plane-wave PAW DFT in our DFT code. Each adsorbed fragment and each step was calculated alone on a slab about 11 to 14 Å wide. Learned potentials proposed poses and paths, and rev-vdW-DF2 gave the structures and the adsorbates' harmonic vibrations. r²SCAN+rVV10, optB88-vdW and RPBE are single points on those. optB88-vdW is close kin to rev-vdW-DF2, so their agreement shows little. RPBE has no dispersion, and can leave a molecule unbound on those structures, which acts as a false barrier to its landing, so its kinetics means little for bulky precursors.", "network": "The steps were listed by rule: the loss of each ligand, the scissions of small fragments, chosen transfers of H and of ligands, and the ways to volatile products. A step outside that list may be faster. A metal complex or silane that any of our cycles doses is taken only in the pose in which it lands, even where a step makes it on the face. Some have a form that is lower by 0.2 to about 2 eV, so such a step can be far too slow. A larger ligand breaks down only by the one or two routes that a rough search with the learned potential PET-MAD found easiest, and takes H in one order. That choice matters: for one Ru precursor, adding other cycles' carbon fragments cut the growth 7 to 600 times, and the precursor's own deposition thousands of times.", "rates": "Harmonic transition-state theory, on the adsorbates' own modes less a saddle's lowest, with those under 50 cm⁻¹ raised to that, and ideal gases with their full entropy. There's no tunnelling, and equivalent paths count once. Diffusion and a molecule's landing in its adsorbed state are assumed to have no barrier. An atom joins or leaves a solid, with no barrier, as a bare adatom. On a flat face a lone one usually lies well above the solid, so the last ligand may leave more easily at a real step or island. A metal atom can also do so with one of the face's O, as at a kink, and in a further run with one halogen. Either can give etching, which may or may not be real. Where DFT's layers of a compound film's own elements, or of Al or Zn, gather into islands, atoms also pass straight between those and the solids, which can speed etching as well as growth, though a step's values are a lone adatom's. Other atoms first have to leave theirs.", "simulation": "Our own mean-field rate equations, with 15 sites a nm² and nothing fitted to measurements, ran from the clean face for up to 100 cycles. Residues can go on building up for thousands, so even a growth that isn't marked as still changing may later fall, or stop. By-products never return, one with a metal, Si or B but no C or H leaves no faster than its vapour pressure in that functional allows (where it isn't also a reactant, and the calculated solids and 100 Pa of O2 can make it up; RPBE's is often many powers of ten above the others', and can give false etching), and the face keeps its structure. In a cycle, residues stay on top and block the face, and a solid that their chemical potentials favour is only noted. The precursor was also run by itself, on the steps that all its cycles on this face share, and once more with its metal's carbides, nitrides, oxides and phosphides free to grow and one atomic layer of the film within reach. Any carbon of its own can also become graphite, with no barrier, in a third such run, and in no other. In those three its own O, and its N except on a nitride, are crowded as its other fragments are. No other solid has a surface of its own, so the model can miss the growth of an oxide that ends a real window. The cycles ended sooner only where they repeated exactly, or were very slow to integrate. Any others are marked as still changing if their deposit varied by over 5% plus 0.005 atoms a nm² in the last 30, unless they swing. A swing's mean can depend on the time steps. Bare foreign adatoms that are under 1e-20 a site name no solid, unless the face also holds islands of them, or bare carbon chains.", "crowding": "A fragment's binding weakens as in DFT's layers of it, or of one with the same two or more atoms other than H, and steeply beyond the densest, which a small cell can make too sharp for a large ligand. Any other, and NH3, is raised by the layer's spreading pressure times its van der Waals footprint, and if it's volatile by at most its binding. Any attraction in DFT's layers is left out, unless single atoms gather into islands. A gas with a calculated vapour pressure counts as volatile above 1e-4 Pa, a sharp switch that can itself start or stop the growth. Only this cycle's own layers lend their curves, so another cycle on this face may crowd the same fragment differently. A molecule that may lie on top of the layer takes almost no room, so one that evaporates slowly can pile up past a layer. A metal complex's saddle is raised as its reactants are, and any other by the mean of its two sides. There are no hydrogen bonds between unlike species, so NH3 and H2O are hindered too much. In 5678 of our rev-vdW-DF2 calculations of a fragment or a saddle in a layer of another, made after this rule was chosen, the mean rise was 0.52 eV, and 0.80 eV by this rule, whose mean error was 0.50 eV (77% of the rises' mean size). 40% of those layers were of O, CO, Cl or F, and 75% on pure metals. A full layer can jam, since a step's products need their whole size in it, which can give a false lack of growth. Growth can be very sensitive to those sizes: making one residue 7% smaller cut one cycle's a hundredfold, and giving fragments that differ only in H their own sizes, in place of one, moved some onsets by over 200 K, in several functionals alike. The model also assumes that H crowds only H, that bare metal atoms crowd only each other, that a co-reactant's own O, N, halogen, Si, B, Al or Zn species crowd only each other (but for O beside a halide or oxide precursor), and that all the rest crowd each other. In DFT's layers those groups do crowd each other. The assumption stands in for a real layer's defects and for reactions on top of it, so the groups' amounts can add up to more than a real face holds. One further run has a single group. Where a layer was calculated in two cells, and its lone fragment binds more strongly in the wider one than in the narrower, that gain is left out, as is any smaller repulsion."}, "checks_against_measurements": ["This model missed our pass mark against published processes (70% of each outcome right, and temperatures within 50 K, better than guessing their median and 75% in order). So did an earlier version, whose cases guided its changes. It ran at its own doses, on flat faces, and is fitted to no case, but wasn't built blind to any. Growth counted, self-limited or not, at any temperature that the paper tried, unless one foreign solid stayed favoured. The figures are rev-vdW-DF2's. Its new cases are too few for a pass. Of 6 processes that grew the metal, it grew it in 3, but all of those are just old cases with one more dose. In 6 that grew an oxide or a nitride, it grew no metal, but nothing else either. For 7 precursors, its temperatures of decomposition were a mean 219 K from the published ones (42% of the absolute temperature; +162 K with its sign), or 120 K (23%; +40 K) if their carbon can become graphite, against 85 K for guessing their median. Many of the published ones are only upper bounds, and one is disputed. On the old cases, which are no test of the changes, it grew the metal in 19 of the 24 that did (RPBE in 4, and rev-vdW-DF2 in 2 if every adsorbate crowds every other), and wrongly in 3 of the 11 that didn't. It was off by 78 K (16%; +58 K) in 18 lowest reported temperatures of growth, against 47 K for guessing, and by 267 K (50%; +255 K) in 8 of decomposition, or 126 K (24%; +37 K) with graphite, against 86 K. Temperatures outside 50 to 650 °C count as those ends, and without graphite 9 of the 15 precursors didn't decompose below 650 °C. Most of the processes that grew the metal burn the ligands of Ru, Rh or Ir, and none confirms the model's growth from a chloride, or of a silicide or an aluminide.", "The model also missed our pass mark on published processes for Co, Cu, Ni, Pt, W and four nitrides, with no silicide or aluminide among them. They were listed beforehand, but the model was then changed after runs on closely related cycles, and a few weren't calculated. In rev-vdW-DF2 it grew the metal in 13 of 15 that did (7 if every adsorbate crowds every other, and 4 in RPBE), though two of those were only a Cu precursor's own decomposition. The count stayed at 13 until more of nitrogen's steps were added, which made it 14, but that came after these results had been seen, so the gain is no test. It grew the metal in just 2 of 12 more that had been set aside as poorer tests. It grew a conducting nitride in 2 of 10 that did, and only from 450 °C. Of 28 that gave an oxide, another nitride or nothing, it wrongly grew the conductor in 11 (4 with that crowding), and nothing in 14. With O₂ or O₃ as the only co-reactant, all 12 processes of Co, Cu, Ni and W really gave oxides, but it gave the metal in 7. It was off by a mean 122 K (23% of the absolute temperature; +89 K with its sign) in 11 lowest reported temperatures of growth, most of all on the nitrides, against 79 K for guessing their median. In 11 temperatures of decomposition, many only bounds and none on Cu or Ni, it was off by 264 K (51%; +264 K), or 135 K (26%; +84 K) with graphite, against 66 K. Those figures count as 650 °C the 2 that didn't grow below that, and the 7 that didn't decompose (1 with graphite).", "Against the tabulated enthalpies of 26 whole reactions of 12 precursors (halides, carbonyls and RuO₄), for each molecule of precursor, the mean absolute error was 1.57 eV (47% of the mean size) in rev-vdW-DF2, 1.59 (47%) in r²SCAN+rVV10, 1.94 (57%) in optB88-vdW and 1.76 (52%) in RPBE. Every one was too far uphill in every method, so the methods' spread doesn't show this error. VASP repeated three of them in all but RPBE, and was a further 0.05 to 0.36 eV uphill (2% to 13% of the error). In rev-vdW-DF2, 93 differences between them of over 0.3 eV (5.1 on average) were 15% off, and 95% had the right sign. So rev-vdW-DF2 missed our pass mark (0.5 eV and 15%). For 3 that burn two precursors' ligands, the mean absolute error was 5.53 eV (8.9% of the mean size) in rev-vdW-DF2, 4.46 (7.1%) in r²SCAN+rVV10, 5.67 (9.1%) in optB88-vdW and 4.88 (7.8%) in RPBE. So rev-vdW-DF2 missed our pass mark (the same).", "Against 15 barriers of small molecules on Ru, Rh, Ir and NiAl, derived from measurements (three are those of functionals that match molecular beams, one of them RPBE), the mean absolute error was 0.41 eV (46% of the mean size) in rev-vdW-DF2, 0.50 (55%) in r²SCAN+rVV10, 0.35 (39%) in optB88-vdW and 0.16 (18%) in RPBE. On average rev-vdW-DF2 put the 7 from the gas 0.56 eV (77%) too low, the 5 splittings on the surface 0.29 eV (31%) too low and the 3 recombinations 0.28 eV (22%) too high. In rev-vdW-DF2, 29 differences between them of over 0.2 eV (0.87 on average) were 58% off, and 86% had the right sign. So rev-vdW-DF2 missed our pass mark (0.2 eV and 25%, with differences under 50% off and 85% right in sign). RPBE met it. Trends between faces are barely tested. No measured case had a halogen, a precursor or a large ligand, or was on Mo or a silicide.", "Against 9 binding energies of H, O and small molecules on Ru, Rh and Ir, derived from measurements, the mean absolute error was 0.33 eV (29% of the mean size) in rev-vdW-DF2, 0.49 (43%) in r²SCAN+rVV10, 0.33 (29%) in optB88-vdW and 0.29 (25%) in RPBE. In rev-vdW-DF2, all of them were too strong. RPBE's error is mostly that of NH₃ and two alkanes, which it binds too weakly or not at all. In rev-vdW-DF2, 7 differences between them of over 0.2 eV (0.61 on average) were 25% off, and 100% had the right sign. So rev-vdW-DF2 missed our pass mark (0.2 eV and 25%, with differences under 50% off and 85% right in sign). Trends between faces are barely tested. No measured case had a halogen, a precursor or a large ligand, or was on Mo or a compound."], "this_network": {"fragments": 94, "steps": {"with a saddle": 140, "with no saddle on their lowest proposed path": 3, "with an estimated top": 4, "left out for want of a value": 1}, "layers": 17, "left_out": ["CH3NH2* → CH3* + NH2*"]}, "how_steps_are_given": "Each functional's list is the reaction energy and the barrier (electronic, in eV), and log10 of the rate constant per second at 200, 300 and 400 °C. All are for the bare face, and count from reactants that lie apart, so crowding changes them. A rate is the constant times each reactant's coverage, and a landing's is for one site at its dose's pressure. The bonds and the prefactor are rev-vdW-DF2's, and the prefactor goes with the electronic barrier at 300 °C. The lists of fastest steps rank only scissions, chosen transfers and desorption, and not additions or most other reverse steps, which may be faster.", "cycle": {"simulation": "rev-vdW-DF2's at 400 °C", "outcome": "no growth of Co, with solid C favoured", "route": "A closed route for one unit of film, which doesn't run at any useful rate. It's pieced together from the commonest steps in any of that simulation's cycles, with a preference for taking up a co-reactant and for ordinary by-products.", "net": {"reaction": "Co(acac)2(g) + (CH3)3CNH2(g) → Co(s) + 2 OCHCHCO(g) + CHCNH2(g) + 3 C2H6(g)", "electronic energy, and free energy at 200, 300 and 400 °C with each gas at 1 bar, in eV": {"rev-vdW-DF2": [5.23, 1.53, 0.84, 0.16], "r²SCAN+rVV10": [6.14, 2.44, 1.75, 1.07], "optB88-vdW": [5.3, 1.6, 0.91, 0.23], "RPBE": [3.81, 0.11, -0.58, -1.26]}, "agreement": "The functionals disagree on the sign at 300 °C, where they differ by up to 2.33 eV, or 228% of its mean size.", "by_other_methods": {"about": "Enthalpy at 298 K, partly from measurement. The gases and the solid's free atoms are in each method, in Gaussians, with rev-vdW-DF2's vibrations. The atoms condense by their elements' measured enthalpies of sublimation (CRC Handbook, 2000), and a compound forms from its elements in rev-vdW-DF2. It has no spin–orbit coupling, whose lowering of a heavy atom would put deposition further downhill. No rate or simulation uses it. Against the tabulated enthalpies of 12 reductions of gaseous halides and oxides by H₂, the mean absolute error was 0.46 eV (20% of the mean size) in ωB97M-V, 0.55 (23%) in ωB97M(2) and 0.35 (15%) in CCSD(T). So ωB97M-V missed our pass mark (0.5 eV and 15%). On the 26 reactions by which the slabs' methods were checked, the mean absolute error was 0.72 eV (21% of the mean size) in ωB97M-V, 0.85 (25%) in ωB97M(2) and 0.32 (9.4%) in CCSD(T). On the 3 that burn ligands, the mean absolute error was 1.68 eV (2.7% of the mean size) in ωB97M-V, 1.68 (2.7%) in ωB97M(2) and 0.32 (2.1%) in CCSD(T) (on the 1 that gave a value). No scored case had Rh or Ir. The double hybrid ωB97M(2) can break down on Ni and Co complexes: it gives 4.0 eV for Ni(CO)4 → Ni + 4 CO, over twice CCSD(T)'s 1.9. No scored case had Co.", "enthalpy_at_25_°C_eV": {"ωB97M-V": 5.45, "ωB97M(2)": 5.62}}}, "doses": [{"dose": "Co(acac)2", "sum": "Co(acac)2(g) + 8 CHCC* → Co(s) + 2 OCHCHCO(g) + 3 C2H6(g) + 22 C*", "steps": [{"step": "Co(acac)2(g) → Co(acac)2*", "rev-vdW-DF2": [-2.58, 0.0, 3.7, 3.7, 3.6], "r²SCAN+rVV10": [-2.63, 0.0, 3.7, 3.7, 3.6], "optB88-vdW": [-2.51, 0.0, 3.7, 3.7, 3.6], "RPBE": [1.26, 1.26, -17.5, -15.1, -13.5]}, {"step": "Co(acac)2* → Co(CH3C(O)CHC(CH2)O)(acac)* + H*", "rev-vdW-DF2": [-0.37, 0.32, 10.5, 10.9, 11.2], "r²SCAN+rVV10": [-0.37, 0.38, 9.9, 10.4, 10.7], "optB88-vdW": [-0.29, 0.43, 9.4, 10.0, 10.4], "RPBE": [-0.11, 0.6, 7.6, 8.5, 9.1], "bonds_at_the_saddle": "C–H 1.46 Å", "log10_prefactor": 13.7}, {"step": "Co(CH3C(O)CHC(CH2)O)(acac)* → Co(acac)* + CH3C(O)CHC(CH2)O*", "note": "Its lowest proposed path only rose, with no saddle, so the barrier is a lower bound for that path.", "rev-vdW-DF2": [0.42, 0.75, 6.0, 7.2, 8.1], "r²SCAN+rVV10": [0.27, 0.29, 10.9, 11.3, 11.6], "optB88-vdW": [0.57, 0.84, 5.0, 6.5, 7.5], "RPBE": [0.26, 0.73, 6.1, 7.4, 8.2], "log10_prefactor": 13.8}, {"step": "Co(acac)* → Co(CH3C(O)CHC(CH2)O)* + H*", "rev-vdW-DF2": [-0.4, 0.44, 9.1, 9.8, 10.3], "r²SCAN+rVV10": [-0.47, 0.38, 9.8, 10.4, 10.8], "optB88-vdW": [-0.26, 0.45, 9.0, 9.7, 10.2], "RPBE": [-0.11, 0.32, 10.4, 10.9, 11.2], "bonds_at_the_saddle": "C–H 1.44 Å", "log10_prefactor": 13.7}, {"step": "Co(CH3C(O)CHC(CH2)O)* → Co* + CH3C(O)CHC(CH2)O*", "rev-vdW-DF2": [0.38, 0.68, 4.9, 6.2, 7.1], "r²SCAN+rVV10": [0.38, 0.38, 8.3, 9.0, 9.5], "optB88-vdW": [0.34, 0.62, 5.5, 6.7, 7.5], "RPBE": [0.35, 0.68, 4.8, 6.1, 7.0], "bonds_at_the_saddle": "Co–O 2.65 Å", "log10_prefactor": 12.1}, {"step": "CH3C(O)CHC(CH2)O* → CH2C(O)CHC(CH2)O* + H*", "times": "2", "rev-vdW-DF2": [-0.13, 0.78, 6.0, 7.2, 8.1], "r²SCAN+rVV10": [-0.29, 0.96, 4.1, 5.7, 6.8], "optB88-vdW": [-0.01, 0.84, 5.4, 6.7, 7.7], "RPBE": [0.14, 0.9, 4.7, 6.2, 7.2], "bonds_at_the_saddle": "C–H 1.51 Å", "log10_prefactor": 14.1}, {"step": "CH2C(O)CHC(CH2)O* → CH2C(O)CHC(CH)O* + H*", "times": "2", "rev-vdW-DF2": [0.21, 0.79, 6.2, 7.5, 8.4], "r²SCAN+rVV10": [0.13, 0.98, 4.2, 5.8, 7.0], "optB88-vdW": [0.27, 0.86, 5.5, 6.9, 7.8], "RPBE": [0.32, 0.91, 4.9, 6.4, 7.5], "bonds_at_the_saddle": "C–H 1.76 Å", "log10_prefactor": 14.5}, {"step": "CH2C(O)CHC(CH)O* → CH2C(O)CHC(C)O* + H*", "times": "2", "rev-vdW-DF2": [0.07, 0.61, 7.7, 8.7, 9.4], "r²SCAN+rVV10": [0.25, 0.79, 5.8, 7.1, 8.0], "optB88-vdW": [0.12, 0.66, 7.1, 8.2, 9.0], "RPBE": [0.15, 0.7, 6.7, 7.8, 8.7], "bonds_at_the_saddle": "C–H 1.65 Å", "log10_prefactor": 14.0}, {"step": "CH2C(O)CHC(C)O* → CC(O)CHCO* + CH2*", "times": "2", "rev-vdW-DF2": [0.73, 0.98, 3.9, 5.6, 6.8], "r²SCAN+rVV10": [1.36, 1.36, -0.2, 2.2, 3.9], "optB88-vdW": [0.77, 1.02, 3.5, 5.2, 6.5], "RPBE": [0.57, 1.0, 3.7, 5.4, 6.6], "bonds_at_the_saddle": "C–C 2.04 Å", "log10_prefactor": 14.2}, {"step": "CC(O)CHCO* → OCCHCO* + C*", "times": "2", "rev-vdW-DF2": [-0.1, 0.62, 6.8, 7.9, 8.6], "r²SCAN+rVV10": [0.21, 0.81, 4.8, 6.2, 7.2], "optB88-vdW": [-0.12, 0.62, 6.8, 7.9, 8.6], "RPBE": [0.04, 0.74, 5.5, 6.8, 7.7], "bonds_at_the_saddle": "C–C 1.92 Å", "log10_prefactor": 13.3}, {"step": "CHCC* → C2* + CH*", "times": "8", "rev-vdW-DF2": [0.15, 1.06, 1.6, 3.6, 4.9], "r²SCAN+rVV10": [0.31, 1.14, 0.8, 2.8, 4.3], "optB88-vdW": [0.1, 1.03, 1.9, 3.8, 5.1], "RPBE": [0.17, 1.09, 1.3, 3.3, 4.7], "bonds_at_the_saddle": "C–C 2.19 Å", "log10_prefactor": 12.9}, {"step": "C2* → 2 C*", "times": "5", "rev-vdW-DF2": [0.29, 1.45, -2.0, 0.7, 2.5], "r²SCAN+rVV10": [1.29, 2.15, -9.4, -5.5, -2.7], "optB88-vdW": [0.31, 1.49, -2.4, 0.3, 2.2], "RPBE": [0.58, 1.64, -4.0, -1.0, 1.1], "bonds_at_the_saddle": "C–C 1.90 Å", "log10_prefactor": 13.4}, {"step": "CH2* → CH* + H*", "times": "2", "rev-vdW-DF2": [-0.38, 0.19, 11.6, 11.9, 12.1], "r²SCAN+rVV10": [-0.24, 0.37, 9.7, 10.3, 10.7], "optB88-vdW": [-0.37, 0.22, 11.3, 11.6, 11.8], "RPBE": [-0.31, 0.25, 11.0, 11.4, 11.6], "bonds_at_the_saddle": "C–H 1.58 Å", "log10_prefactor": 13.5}, {"step": "CH* → C* + H*", "times": "10", "rev-vdW-DF2": [0.28, 1.03, 3.3, 5.1, 6.3], "r²SCAN+rVV10": [0.4, 1.22, 1.3, 3.4, 4.9], "optB88-vdW": [0.33, 1.09, 2.7, 4.5, 5.9], "RPBE": [0.44, 1.2, 1.6, 3.6, 5.1], "bonds_at_the_saddle": "C–H 1.66 Å", "log10_prefactor": 14.2}, {"step": "OCCHCO* + H* → OCHCHCO*", "times": "2", "rev-vdW-DF2": [0.25, 0.52, 7.6, 8.5, 9.2], "r²SCAN+rVV10": [0.02, 0.53, 7.4, 8.4, 9.1], "optB88-vdW": [0.18, 0.54, 7.4, 8.4, 9.1], "RPBE": [0.27, 0.53, 7.4, 8.4, 9.1], "bonds_at_the_saddle": "C–H 1.54 Å", "log10_prefactor": 13.1}, {"step": "OCHCHCO* → OCHCHCO(g)", "times": "2", "rev-vdW-DF2": [2.09, 2.09, -2.7, 1.0, 3.7], "r²SCAN+rVV10": [2.39, 2.39, -6.0, -1.6, 1.4], "optB88-vdW": [2.01, 2.01, -1.9, 1.7, 4.2], "RPBE": [0.44, 0.44, 13.0, 13.1, 13.1], "log10_prefactor": 19.4}, {"step": "C2* + H* → CHC*", "times": "3", "rev-vdW-DF2": [-0.48, 0.74, 5.9, 7.3, 8.3], "r²SCAN+rVV10": [-0.34, 0.94, 3.8, 5.6, 6.8], "optB88-vdW": [-0.49, 0.76, 5.7, 7.1, 8.1], "RPBE": [-0.53, 0.78, 5.5, 7.0, 8.0], "bonds_at_the_saddle": "C–H 1.69 Å", "log10_prefactor": 13.9}, {"step": "CHC* + H* → CH2C*", "times": "3", "rev-vdW-DF2": [0.21, 0.86, 4.0, 5.7, 6.8], "r²SCAN+rVV10": [0.42, 0.95, 3.1, 4.8, 6.1], "optB88-vdW": [0.1, 0.89, 3.8, 5.5, 6.6], "RPBE": [0.03, 0.87, 3.9, 5.6, 6.7], "bonds_at_the_saddle": "C–H 1.37 Å", "log10_prefactor": 13.2}, {"step": "CH2C* + H* → CH3C*", "times": "3", "rev-vdW-DF2": [-0.16, 0.52, 7.4, 8.4, 9.1], "r²SCAN+rVV10": [-0.04, 0.63, 6.2, 7.4, 8.2], "optB88-vdW": [-0.21, 0.55, 7.0, 8.1, 8.8], "RPBE": [-0.34, 0.55, 7.1, 8.1, 8.8], "bonds_at_the_saddle": "C–H 1.57 Å", "log10_prefactor": 13.0}, {"step": "CH3C* + H* → CH3CH*", "times": "3", "rev-vdW-DF2": [0.59, 0.67, 5.6, 6.9, 7.8], "r²SCAN+rVV10": [0.49, 0.7, 5.3, 6.6, 7.6], "optB88-vdW": [0.58, 0.69, 5.4, 6.8, 7.7], "RPBE": [0.54, 0.66, 5.7, 7.0, 7.9], "bonds_at_the_saddle": "C–H 1.49 Å", "log10_prefactor": 12.8}, {"step": "CH3CH* + H* → C2H5*", "times": "3", "rev-vdW-DF2": [0.19, 0.61, 6.5, 7.7, 8.5], "r²SCAN+rVV10": [-0.13, 0.59, 6.7, 7.9, 8.7], "optB88-vdW": [0.16, 0.61, 6.5, 7.7, 8.5], "RPBE": [0.16, 0.61, 6.5, 7.7, 8.5], "bonds_at_the_saddle": "C–H 1.62 Å", "log10_prefactor": 13.1}, {"step": "C2H5* + H* → C2H6*", "times": "3", "rev-vdW-DF2": [0.03, 0.85, 4.4, 6.1, 7.3], "r²SCAN+rVV10": [0.24, 1.13, 1.5, 3.7, 5.3], "optB88-vdW": [-0.17, 0.75, 5.5, 7.0, 8.1], "RPBE": [-0.6, 0.6, 7.1, 8.4, 9.2], "bonds_at_the_saddle": "C–H 1.61 Å", "log10_prefactor": 13.6}, {"step": "C2H6* → C2H6(g)", "times": "3", "rev-vdW-DF2": [0.23, 0.23, 11.8, 12.1, 12.3], "r²SCAN+rVV10": [0.29, 0.29, 11.2, 11.6, 11.8], "optB88-vdW": [0.29, 0.29, 11.2, 11.6, 11.8], "RPBE": [-0.16, 0.0, 13.0, 13.1, 13.1], "log10_prefactor": 14.1}, {"step": "Co* → Co(s)", "reaction_energy_eV": {"rev-vdW-DF2": -1.03, "r²SCAN+rVV10": -0.95, "optB88-vdW": -0.98, "RPBE": -0.94}}]}, {"dose": "(CH3)3CNH2", "sum": "(CH3)3CNH2(g) + 22 C* → CHCNH2(g) + 8 CHCC*", "steps": [{"step": "(CH3)3CNH2(g) → (CH3)3CNH2*", "rev-vdW-DF2": [-1.14, 0.0, 5.0, 4.9, 4.9], "r²SCAN+rVV10": [-1.28, 0.0, 5.0, 4.9, 4.9], "optB88-vdW": [0.0, 5.0, 4.9, 4.9], "RPBE": [-0.12, 0.0, 1.3, 1.3, 1.3]}, {"step": "(CH3)3CNH2* → CH3C(CH2)(CH3)NH2* + H*", "rev-vdW-DF2": [0.1, 0.83, 5.0, 6.2, 7.2], "r²SCAN+rVV10": [0.05, 0.93, 3.9, 5.4, 6.4], "optB88-vdW": [0.23, 0.94, 3.8, 5.3, 6.4], "RPBE": [0.54, 1.17, 1.4, 3.3, 4.7], "bonds_at_the_saddle": "C–H 1.58 Å", "log10_prefactor": 13.6}, {"step": "CH3C(CH2)(CH3)NH2* → CH3C(CH)(CH3)NH2* + H*", "rev-vdW-DF2": [-0.27, 0.39, 10.2, 10.7, 11.1], "r²SCAN+rVV10": [-0.14, 0.55, 8.5, 9.3, 9.9], "optB88-vdW": [-0.2, 0.46, 9.4, 10.1, 10.6], "RPBE": [-0.13, 0.52, 8.8, 9.5, 10.1], "bonds_at_the_saddle": "C–H 1.61 Å", "log10_prefactor": 14.2}, {"step": "CH3C(CH)(CH3)NH2* → CH3C(C)(CH3)NH2* + H*", "rev-vdW-DF2": [-0.26, 0.28, 11.1, 11.5, 11.8], "r²SCAN+rVV10": [-0.13, 0.49, 8.8, 9.6, 10.2], "optB88-vdW": [-0.23, 0.31, 10.8, 11.2, 11.5], "RPBE": [-0.2, 0.38, 10.0, 10.6, 11.0], "bonds_at_the_saddle": "C–H 1.62 Å", "log10_prefactor": 14.0}, {"step": "CH3C(C)(CH3)NH2* → CH3C(C)(CH2)NH2* + H*", "rev-vdW-DF2": [0.3, 1.18, 1.5, 3.4, 4.8], "r²SCAN+rVV10": [0.29, 1.27, 0.5, 2.6, 4.1], "optB88-vdW": [0.44, 1.29, 0.4, 2.5, 4.0], "RPBE": [0.67, 1.43, -1.1, 1.2, 2.9], "bonds_at_the_saddle": "C–H 1.61 Å", "log10_prefactor": 13.8}, {"step": "CH3C(C)(CH2)NH2* → CH3C(C)NH2* + CH2*", "rev-vdW-DF2": [-0.16, 0.4, 9.3, 10.0, 10.4], "r²SCAN+rVV10": [-0.03, 0.43, 8.9, 9.7, 10.2], "optB88-vdW": [-0.14, 0.44, 8.9, 9.6, 10.1], "RPBE": [-0.13, 0.51, 8.1, 9.0, 9.6], "bonds_at_the_saddle": "C–C 2.03 Å", "log10_prefactor": 13.5}, {"step": "CH3C(C)NH2* → CH2C(C)NH2* + H*", "rev-vdW-DF2": [0.09, 1.04, 3.2, 4.9, 6.1], "r²SCAN+rVV10": [-0.06, 0.98, 3.9, 5.5, 6.6], "optB88-vdW": [0.2, 1.13, 2.3, 4.1, 5.4], "RPBE": [0.23, 1.24, 1.0, 3.1, 4.6], "bonds_at_the_saddle": "C–H 1.46 Å", "log10_prefactor": 14.1}, {"step": "CH2C(C)NH2* → CHC(C)NH2* + H*", "rev-vdW-DF2": [-0.1, 0.48, 9.3, 10.0, 10.5], "r²SCAN+rVV10": [0.04, 0.7, 7.0, 8.1, 8.9], "optB88-vdW": [-0.06, 0.54, 8.7, 9.5, 10.1], "RPBE": [-0.03, 0.58, 8.2, 9.1, 9.8], "bonds_at_the_saddle": "C–H 1.65 Å", "log10_prefactor": 14.2}, {"step": "CHC(C)NH2* → CC(C)NH2* + H*", "rev-vdW-DF2": [0.08, 0.64, 7.6, 8.6, 9.3], "r²SCAN+rVV10": [0.14, 0.88, 5.0, 6.4, 7.5], "optB88-vdW": [0.13, 0.7, 6.9, 8.0, 8.8], "RPBE": [0.16, 0.74, 6.4, 7.6, 8.5], "bonds_at_the_saddle": "C–H 1.70 Å", "log10_prefactor": 14.2}, {"step": "CC(C)NH2* → CCNH2* + C*", "rev-vdW-DF2": [0.34, 1.12, 1.9, 3.9, 5.4], "r²SCAN+rVV10": [0.55, 1.24, 0.6, 2.9, 4.5], "optB88-vdW": [0.35, 1.13, 1.8, 3.9, 5.3], "RPBE": [0.52, 1.22, 0.8, 3.0, 4.6], "bonds_at_the_saddle": "C–C 1.99 Å", "log10_prefactor": 13.8}, {"step": "CH2* → CH* + H*", "values": "as above"}, {"step": "CCNH2* + H* → CHCNH2*", "rev-vdW-DF2": [-0.22, 0.67, 6.6, 7.8, 8.7], "r²SCAN+rVV10": [-0.34, 0.81, 5.1, 6.6, 7.7], "optB88-vdW": [-0.26, 0.68, 6.5, 7.8, 8.7], "RPBE": [-0.32, 0.69, 6.3, 7.6, 8.6], "bonds_at_the_saddle": "C–H 1.69 Å", "log10_prefactor": 13.7}, {"step": "CHCNH2* → CHCNH2(g)", "rev-vdW-DF2": [3.13, 3.13, -15.2, -9.5, -5.5], "r²SCAN+rVV10": [3.29, 3.29, -16.8, -10.8, -6.7], "optB88-vdW": [2.98, 2.98, -13.5, -8.1, -4.4], "RPBE": [2.11, 2.11, -4.3, -0.5, 2.2], "log10_prefactor": 18.1}, {"step": "C* + H* → CH*", "times": "7", "rev-vdW-DF2": [-0.28, 0.75, 5.6, 7.0, 8.0], "r²SCAN+rVV10": [-0.4, 0.82, 4.9, 6.4, 7.5], "optB88-vdW": [-0.33, 0.76, 5.5, 7.0, 8.0], "RPBE": [-0.44, 0.75, 5.6, 7.0, 8.0], "bonds_at_the_saddle": "C–H 1.66 Å", "log10_prefactor": 13.7}, {"step": "2 C* → C2*", "times": "8", "rev-vdW-DF2": [-0.29, 1.16, 1.1, 3.2, 4.8], "r²SCAN+rVV10": [-1.29, 0.87, 4.3, 5.9, 7.0], "optB88-vdW": [-0.31, 1.18, 0.9, 3.1, 4.6], "RPBE": [-0.58, 1.06, 2.2, 4.2, 5.5], "bonds_at_the_saddle": "C–C 1.90 Å", "log10_prefactor": 13.5}, {"step": "C2* + CH* → CHCC*", "times": "8", "rev-vdW-DF2": [-0.15, 0.91, 3.1, 4.8, 6.0], "r²SCAN+rVV10": [-0.31, 0.83, 3.9, 5.5, 6.6], "optB88-vdW": [-0.1, 0.93, 2.9, 4.6, 5.9], "RPBE": [-0.17, 0.92, 3.0, 4.7, 5.9], "bonds_at_the_saddle": "C–C 2.19 Å", "log10_prefactor": 12.8}]}]}, "competing_reactions": {"fastest_steps_of_each_reactant_and_ligand": {"Co(acac)2*": [{"step": "Co(acac)2* → Co(CH3C(O)CHC(CH2)O)(acac)* + H*", "values": "as above"}, {"step": "Co(acac)2* → Co(acac)* + acac*", "note": "Its top isn't a converged saddle, but is held where a learned potential's was.", "rev-vdW-DF2": [0.16, 0.1, 2.2, 3.7], "r²SCAN+rVV10": [-0.04, 0.97, 2.6, 4.3, 5.5], "optB88-vdW": [0.28, 1.38, -1.8, 0.7, 2.4], "RPBE": [0.0, 1.44, -2.4, 0.2, 2.0], "log10_prefactor": 12.8}, {"step": "Co(acac)2* + H* → Co(acac)* + Hacac*", "note": "Its top isn't a converged saddle, but is held where a learned potential's was.", "rev-vdW-DF2": [0.85, -3.3, -0.1, 2.2], "r²SCAN+rVV10": [0.94, 1.54, -2.3, 0.8, 2.9], "optB88-vdW": [0.96, 1.66, -3.6, -0.4, 1.9], "RPBE": [0.6, 1.37, -0.5, 2.2, 4.1], "log10_prefactor": 14.3}, {"step": "Co(acac)2* → Co(acac)2(g)", "rev-vdW-DF2": [2.58, 2.58, -6.7, -1.8, 1.6], "r²SCAN+rVV10": [2.63, 2.63, -7.2, -2.3, 1.2], "optB88-vdW": [2.51, 2.51, -6.0, -1.3, 2.0], "RPBE": [-1.26, 0.0, 13.0, 13.1, 13.1], "log10_prefactor": 20.8}], "(CH3)3CNH2*": [{"step": "(CH3)3CNH2* → (CH3)3CNH2(g)", "rev-vdW-DF2": [1.14, 1.14, 5.8, 7.7, 9.1], "r²SCAN+rVV10": [1.28, 1.28, 4.3, 6.5, 8.0], "optB88-vdW": [5.0, 7.1, 8.5], "RPBE": [0.12, 0.12, 13.0, 13.1, 13.1], "log10_prefactor": 17.7}, {"step": "(CH3)3CNH2* → CH3C(CH2)(CH3)NH2* + H*", "values": "as above"}], "acac*": [{"step": "acac* → CH3C(O)CHC(CH2)O* + H*", "rev-vdW-DF2": [-0.12, 0.85, 5.8, 7.1, 8.1], "r²SCAN+rVV10": [-0.06, 0.93, 4.9, 6.4, 7.5], "optB88-vdW": [0.0, 0.94, 4.8, 6.3, 7.4], "RPBE": [0.15, 1.02, 3.9, 5.6, 6.8], "bonds_at_the_saddle": "C–H 1.54 Å", "log10_prefactor": 14.6}]}, "the_precursor_alone": {"about": "One dose and purge of the precursor on the clean face at 400 °C, in rev-vdW-DF2's simulation.", "gases_given_off_less_taken_up_per_nm2": {"H2(g)": 16, "CO(g)": 9.0, "Co(acac)2(g)": -2.3, "CO2(g)": 0.14}, "left_on_each_nm2": {"C*": 14}, "one_of_its_routes": "Co(acac)2(g) → Co(s) + 4 CO(g) + 7 H2(g) + 6 C*", "steps": [{"step": "Co(acac)2(g) → Co(acac)2*", "values": "as above"}, {"step": "Co(acac)2* → Co(CH3C(O)CHC(CH2)O)(acac)* + H*", "values": "as above"}, {"step": "Co(CH3C(O)CHC(CH2)O)(acac)* → Co(acac)* + CH3C(O)CHC(CH2)O*", "values": "as above"}, {"step": "Co(acac)* → Co(CH3C(O)CHC(CH2)O)* + H*", "values": "as above"}, {"step": "Co(CH3C(O)CHC(CH2)O)* → Co* + CH3C(O)CHC(CH2)O*", "values": "as above"}, {"step": "CH3C(O)CHC(CH2)O* → CH2C(O)CHC(CH2)O* + H*", "times": "2", "values": "as above"}, {"step": "CH2C(O)CHC(CH2)O* → CH2C(O)CHC(CH)O* + H*", "times": "2", "values": "as above"}, {"step": "CH2C(O)CHC(CH)O* → CH2C(O)CHC(C)O* + H*", "times": "2", "values": "as above"}, {"step": "CH2C(O)CHC(C)O* → CC(O)CHCO* + CH2*", "times": "2", "values": "as above"}, {"step": "CC(O)CHCO* → OCCHCO* + C*", "times": "2", "values": "as above"}, {"step": "OCCHCO* → CHCO* + CO*", "times": "2", "rev-vdW-DF2": [-0.78, 0.45, 9.2, 10.0, 10.6], "r²SCAN+rVV10": [-0.72, 0.51, 8.6, 9.5, 10.1], "optB88-vdW": [-0.73, 0.47, 8.9, 9.8, 10.4], "RPBE": [-0.91, 0.27, 11.1, 11.5, 11.9], "bonds_at_the_saddle": "C–C 1.73 Å", "log10_prefactor": 13.9}, {"step": "CHCO* → CO* + CH*", "times": "2", "rev-vdW-DF2": [-0.47, 0.44, 8.9, 9.7, 10.2], "r²SCAN+rVV10": [-0.01, 0.66, 6.5, 7.7, 8.5], "optB88-vdW": [-0.53, 0.42, 9.1, 9.8, 10.3], "RPBE": [-0.51, 0.37, 9.6, 10.3, 10.7], "bonds_at_the_saddle": "C–C 1.76 Å", "log10_prefactor": 13.5}, {"step": "CO* → CO(g)", "times": "4", "rev-vdW-DF2": [1.79, 1.79, -2.8, 0.4, 2.6], "r²SCAN+rVV10": [1.69, 1.69, -1.8, 1.2, 3.3], "optB88-vdW": [1.71, 1.71, -2.0, 1.0, 3.2], "RPBE": [1.22, 1.22, 3.2, 5.3, 6.8], "log10_prefactor": 16.1}, {"step": "CH2* → CH* + H*", "times": "2", "values": "as above"}, {"step": "CH* → C* + H*", "times": "4", "values": "as above"}, {"step": "2 H* → H2*, with no saddle by assumption", "times": "7", "note": "Many starts of H2* fell apart as they relaxed on the learned potential PET-MAD, so the simulation lets it split and rejoin with no saddle, beside any path that has one. DFT didn't test that.", "reaction_energy_eV": {"rev-vdW-DF2": 0.81, "r²SCAN+rVV10": 0.94, "optB88-vdW": 0.78, "RPBE": 0.78}}, {"step": "H2* → H2(g)", "times": "7", "rev-vdW-DF2": [0.29, 0.29, 11.6, 12.0, 12.3], "r²SCAN+rVV10": [0.34, 0.34, 11.0, 11.6, 11.9], "optB88-vdW": [0.22, 0.22, 12.4, 12.7, 12.9], "RPBE": [0.02, 0.02, 13.0, 13.1, 13.1], "log10_prefactor": 14.6}, {"step": "Co* → Co(s)", "values": "as above"}]}, "by_thermodynamics": {"about": "Each reactant's most favourable overall reaction by itself or with the film, whatever its rate, among the calculated solids and this network's gases, by rev-vdW-DF2's free energy at 300 °C.", "Co(acac)2": {"reaction": "Co(acac)2(g) → Co(s) + 9/2 C(s) + 2 CO2(g) + 7/2 CH4(g)", "electronic energy, and free energy at 200, 300 and 400 °C with each gas at 1 bar, in eV": {"rev-vdW-DF2": [-2.98, -6.06, -6.64, -7.2], "r²SCAN+rVV10": [-2.51, -5.58, -6.16, -6.72], "optB88-vdW": [-2.88, -5.96, -6.53, -7.1], "RPBE": [-3.25, -6.33, -6.91, -7.47]}, "agreement": "The functionals agree on the sign at 300 °C, where they differ by up to 0.75 eV, or 11% of its mean size."}, "(CH3)3CNH2": {"reaction": "(CH3)3CNH2(g) → 5/4 C(s) + 1/2 N2(g) + 11/4 CH4(g)", "electronic energy, and free energy at 200, 300 and 400 °C with each gas at 1 bar, in eV": {"rev-vdW-DF2": [-0.53, -2.19, -2.48, -2.77], "r²SCAN+rVV10": [-0.49, -2.15, -2.44, -2.73], "optB88-vdW": [-0.62, -2.29, -2.58, -2.87], "RPBE": [-0.92, -2.58, -2.88, -3.17]}, "agreement": "The functionals agree on the sign at 300 °C, where they differ by up to 0.44 eV, or 17% of its mean size."}}, "decomposition_in_the_gas": {"method": "Single points in Gaussian bases in our DFT code, on PBE0-D3(BJ) structures, for the single steps that a search with the learned potential OrbMol-v2 found likeliest. Saddles have transition-state theory's rates, and bonds that break without one a ceiling, from rejoining at every collision. The rates are for 10 Pa of the vapour in 100 Pa of N2, and are forward ones alone, so less is lost where the products rejoin. Surfaces, chains and routes of several steps aren't counted, and can be far faster. Against 5 measured rates of silanes' and aluminium alkyls' eliminations at high pressure, the rates were off by a mean factor of 18.1 in ωB97M-V, 19.8 in PBE0-D3(BJ) and 86.0 in r²SCAN-D4. As free-energy barriers, in ωB97M-V, 8 differences between them of over 0.2 eV (0.68 on average) were 29% off, and 100% had the right sign. So ωB97M-V missed our pass mark (tenfold, with differences under 50% off and 85% right in sign). No transition metal's rate was checked, nor the slowing at low pressure. These rates aren't in the simulation.", "Co(acac)2": {"fastest_at_400_°C": "Co(acac)2 → Co(acac)(CH3) + CH3C(O)CHCO", "log10 of a ceiling on the calculated channels' forward rate per second at 200, 300 and 400 °C": {"ωB97M-V": [-13.3, -8.4, -4.9], "PBE0-D3(BJ)": [-13.6, -8.6, -5.1], "r²SCAN-D4": [-11.6, -6.2, -3.0], "ωB97M(2)": [-12.9, -8.0, -4.6]}}, "(CH3)3CNH2": {"fastest_at_400_°C": "(CH3)3CNH2 → CH3C(CH3)NH2 + CH3", "log10 of a ceiling on the calculated channels' forward rate per second at 200, 300 and 400 °C": {"ωB97M-V": [-17.9, -11.6, -7.0], "PBE0-D3(BJ)": [-16.1, -9.9, -5.6], "r²SCAN-D4": [-13.8, -7.9, -3.9], "ωB97M(2)": [-18.6, -12.3, -7.6], "CCSD(T)": [-18.3, -11.8, -7.1]}}}}, "simulated_growth": {"about": "Simulated every 25 °C. Growth is the metal's atoms a nm² in the last cycle, and counts from 0.15. It's unlimited, as in chemical vapour deposition, if it's over 30 or if a dose of the precursor by itself still deposits over a quarter as much after 200 to 1,900 s of it, on the shared steps, which lack any traps or routes that this cycle's add. That deposit may then still be changing, by tenfold or more. What one reactant deposits otherwise is named at about that share, and etching is a net loss of the metal. Such rates assume an endless supply of gas. Self-limited growth needn't be saturated, since the cycle may clear the residues that stop a reactant by itself. A window is where growth is self-limited, the metal's share of the deposit is within 9 at.% of the film's, the precursor doesn't go on depositing with its residues, and no foreign solid is named. One is named only if it's favoured at the end of every dose (in unlimited growth, of the precursor's), among the elements and the incomplete set of compounds, nearly all binary, that were calculated. The face also has to hold over one atom a nm² of each of its foreign elements, even if only in whole ligands, so a solid may be favoured within a window too. Of several, the one that gains most for each of its atoms is named, though another may be more stable. All four functionals put every checked deposition from a halide, a carbonyl or RuO4 too far uphill, by about half of its enthalpy's mean size, so a lack of growth, or etching, may be false even where they agree.", "doubt": "With no Hubbard U, rev-vdW-DF2 forms CoO from its elements with a static energy of -1.58 eV, 32% less in size than r²SCAN+rVV10's -2.33, so it may miss an oxide. The precursor's carbon has no sink in the model's main runs, so any that stays shuts the face, and limits the growth by assumption. A lack of deposition by the precursor alone, or a window's upper end, is therefore no sign that it's stable. In the other limit, if its carbon can also become graphite with no barrier, which may be too easy, the precursor alone first goes on depositing at 150 °C in rev-vdW-DF2. Only bare C atoms and chains become graphite, so any other fragments can jam the face, and delay that by over 100 K. Each functional takes free Co(acac)2 at its own lowest spin, with 1 unpaired electron in rev-vdW-DF2, but 3 in r²SCAN+rVV10. On the face they all began from rev-vdW-DF2's spin, so one that favours another may bind it too weakly, by up to several tenths of an eV. Near or below the simulated amounts of C*, DFT's layers rebuild the face or react, so their saturation is unsure, and a real face may go on reacting.", "rev-vdW-DF2": {"outcomes": {"50 to 650 °C": "no growth of Co, with solid C favoured"}, "°C": [100, 150, 200, 250, 300, 350, 400], "Co in a cycle": [0, 0, 0, 0, 0, 0, 0], "Co from the precursor alone, with no sink for its carbon": [0, 0, 0, 0, 0, 0, 0], "Co from the precursor alone, if its residues can form solids, and its carbon graphite, with no barrier": [0, 0.22, 7.0, 100, 940, 5800, 26000], "C left in broken ligands by its first dose": [12, 12, 14, 14, 14, 14, 14], "at_400_°C_where_the_cycles_give_no_growth": {"left_on_each_nm2": {"C*": 14}}}, "r²SCAN+rVV10": {"outcomes": {"50 to 650 °C": "no growth of Co, with solid C favoured"}, "°C": [100, 150, 200, 250, 300, 350, 400], "Co in a cycle": [0, 0, 0, 0, 0, 0, 0], "Co from the precursor alone, with no sink for its carbon": [0, 0, 0, 0, 0, 0, 0], "Co from the precursor alone, if its residues can form solids, and its carbon graphite, with no barrier": [0, 0.0071, 0.5, 5.6, 33, 21, 8.0], "C left in broken ligands by its first dose": [12, 12, 13, 12, 12, 11, 9.0], "at_400_°C_where_the_cycles_give_no_growth": {"left_on_each_nm2": {"C2*": 4.0, "C*": 1.0, "CHCC*": 0.36}, "most_limiting_step": "None was found within a few cycles, but making C2H2* → C2H2(g) ten times faster both ways helps later. Over the last 20 of 200 more cycles the mean growth is 8.1e-08 with that haste, and 8.2e-09 without. No other step was followed so long."}}, "optB88-vdW": {"outcomes": {"50 to 650 °C": "no growth of Co, with solid C favoured"}, "°C": [100, 150, 200, 250, 300, 350, 400], "Co in a cycle": [0, 0, 0, 0, 0, 0, 0], "Co from the precursor alone, with no sink for its carbon": [0, 0, 0, 0, 0, 0, 0], "Co from the precursor alone, if its residues can form solids, and its carbon graphite, with no barrier": [0.017, 0.68, 18, 220, 1300, 1200, 58], "C left in broken ligands by its first dose": [11, 11, 14, 14, 13, 13, 14], "at_400_°C_where_the_cycles_give_no_growth": {"left_on_each_nm2": {"C*": 14}}}, "RPBE": {"outcomes": {"50 to 650 °C": "no growth of Co"}, "°C": [100, 150, 200, 250, 300, 350, 400], "Co in a cycle": [0, 0, 0, 0, 0, 0, 0], "Co from the precursor alone, with no sink for its carbon": [0, 0, 0, 0, 0, 0, 0], "Co from the precursor alone, if its residues can form solids, and its carbon graphite, with no barrier": [0, 0, 0, 0, 0, 0, 0], "C left in broken ligands by its first dose": [0, 0, 0, 0, 0, 0, 0], "at_400_°C_where_the_cycles_give_no_growth": {"left_on_each_nm2": {}}}, "rev-vdW-DF2, if every adsorbate crowds every other": {"50 to 650 °C": "no growth of Co, with solid C favoured"}}, "one_simulated_cycle": {"about": "Cycle 100 of rev-vdW-DF2's simulation at 400 °C, on each nm². Only the largest amounts are given.", "doses": [{"dose": "Co(acac)2", "gases_given_off_less_taken_up": {}, "left_after_its_purge": {"C*": 14}}, {"dose": "(CH3)3CNH2", "gases_given_off_less_taken_up": {}, "left_after_its_purge": {"C*": 14}}]}, "simulated_window_up_to_400_°C": {"rev-vdW-DF2": "none", "r²SCAN+rVV10": "none", "optB88-vdW": "none", "RPBE": "none", "agreement": "No functional has one.", "rev-vdW-DF2, if every adsorbate crowds every other": "none", "rev-vdW-DF2, if the steps whose tops weren't found have no barrier": "none"}}